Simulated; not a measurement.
{"material": "amorphous B₆₀H₁₈C₁₄N₈ at 1.770 g/cm³", "family": "covalent amorphous films", "design": {"base": "B", "second": "H", "second_percent": 18, "third": "N", "third_percent": 8, "fourth": "C", "fourth_percent": 14, "packing": 70}, "nominal_atomic_percent": {"B": 60.0, "C": 14.0, "H": 18.0, "N": 8.0}, "method": "One cell of this glass, which learned potentials quenched from the melt and DFT then relaxed. One cell's values scatter about the glass's. Springs hindered gas molecules from forming while it was hot, and where there is Si they also hinder any O from bonding to C or H. The density is an input. So fast a quench leaves far more dangling bonds than a real film has, and the composition may really crystallise or unmix. VASP then calculated the cells in r²SCAN+rVV10 at one k-point, without spin. A cell counts as relaxed if no force is over 0.15 eV/Å. A learned potential proposes how the ions follow a strain or a field, and directions in which it slides are pinned. That can leave one cell's modulus a fifth too high. The moduli are Voigt's averages, an upper bound. Neighbours are counted within 0.4 Å of the sum of their covalent radii but not across four-membered rings, and their means are over the atoms other than hydrogen. The mean bond length averages each kind of bond's median, and leaves out bonds to hydrogen. The formation energy is from the elements' crystals and molecules, whose runs had their own cutoff and k-meshes, with no correction. The electrons' responses are plain r²SCAN's. The spectrum is of independent electrons on a finer mesh, with the empty bands raised by HSE06's shift. The index is at 633 nm, from ε∞ in a finite field, with that spectrum's dispersion. A defect's absorption can pull a cell's index below √ε∞.", "check_against_measurements": {"summary": "Against measurements on deposited films, at their measured densities, this method's mean error, and its root-mean-square error in a change, were: Young's modulus 15% high and 31% (9 cases, and 4 with no value); index 31% high and 76% (10 cases, and 7 with no value); dielectric constant κ 4% low and 23% (13 cases, and 1 with no value). Over amorphous materials of all sorts, they were 1% high and 2% for 50 bond lengths, and 1% high and 13% for 53 coordination numbers. The index did no better than predicting no change. No formation energy or thermal conductivity was compared.", "properties": {"Young's modulus": {"bar": "missed, with an error in a change of 31%, against a bar of 22% and 143% for predicting no change", "least_change_taken_as_resolved": "37%"}, "dielectric constant κ": {"bar": "missed, with an error in a change of 23%, against a bar of 15% and 40% for predicting no change", "least_change_taken_as_resolved": "27%"}, "mean bond length": {"bar": "missed, with an error in a change of 2.7% among films, against a bar of 2% and 22% for predicting no change", "least_change_taken_as_resolved": "4%"}, "mean coordination number": {"bar": "missed, with an error in a change of 13% (15% among films), against a bar of 10% and 69% for predicting no change", "least_change_taken_as_resolved": "17%"}}, "failed": {"refractive index": "an error in a change of 76%, against a bar of 3.5% and 18% for predicting no change"}}, "atoms_in_the_cell": {"B": 68, "C": 16, "H": 21, "N": 9}, "density_g_per_cm3": 1.77, "youngs_modulus_gpa": 141.217, "mean_coordination": 4.333, "mean_bond_length_angstrom": 1.686, "formation_energy_ev_per_atom": 0.069, "pressure_gpa": -2.881, "bulk_modulus_gpa": 98.143, "shear_modulus_gpa": 56.03, "hse06_gap_between_levels_at_gamma_ev": 0.378, "failures": ["It gave no response to a field. Its gap in r²SCAN is under 0.25 eV, which is too narrow for a finite field."], "structure_from_the_learned_potential": {"cubic_cell_side_angstrom": 10.027, "positions_angstrom": {"B": [[4.45, 4.64, 2.485], [7.089, 5.34, 6.135], [4.914, 6.932, 8.879], [8.616, 2.564, 0.638], [0.599, 7.705, 9.451], [2.21, 8.48, 9.608], [5.856, 4.364, 7.888], [7.576, 4.866, 1.878], [4.843, 3.116, 1.651], [8.285, 4.709, 3.62], [6.693, 7.743, 5.82], [9.114, 3.708, 9.504], [6.585, 7.074, 2.815], [5.053, 6.227, 4.499], [8.498, 8.769, 1.046], [2.658, 4.914, 4.453], [5.098, 6.12, 1.8], [5.775, 2.891, 0.225], [8.118, 2.199, 9.027], [9.876, 1.299, 5.138], [4.986, 5.837, 0.12], [9.853, 3.066, 7.057], [3.509, 7.881, 8.658], [4.056, 3.056, 0.062], [5.012, 6.855, 7.059], [9.624, 5.97, 3.256], [1.072, 5.126, 6.627], [2.626, 8.459, 1.407], [1.101, 6.838, 3.503], [2.138, 6.708, 1.965], [3.375, 4.315, 6.996], [8.627, 3.512, 2.386], [1.363, 5.24, 3.191], [5.885, 0.345, 9.216], [6.674, 1.634, 4.645], [3.636, 7.851, 6.974], [7.969, 6.234, 2.894], [1.061, 7.865, 1.153], [6.361, 9.991, 6.452], [7.701, 0.872, 2.317], [3.45, 5.633, 1.301], [1.237, 9.436, 3.533], [5.045, 3.795, 5.139], [5.252, 4.276, 9.482], [0.642, 6.216, 8.697], [0.367, 3.811, 8.38], [9.143, 6.922, 8.93], [3.593, 6.355, 7.864], [5.017, 8.374, 7.868], [4.96, 7.311, 3.148], [6.398, 9.394, 3.917], [8.412, 5.359, 8.657], [10.024, 4.582, 2.443], [3.979, 8.605, 0.23], [9.048, 6.021, 1.569], [8.84, 3.666, 5.829], [3.563, 4.718, 9.77], [1.535, 3.094, 5.225], [9.387, 7.472, 0.655], [5.214, 2.7, 3.111], [8.451, 7.48, 7.597], [6.341, 8.897, 1.312], [9.024, 4.408, 1.01], [3.693, 7.287, 2.045], [8.415, 3.711, 7.886], [6.007, 4.617, 1.203], [3.231, 3.872, 1.335], [0.871, 9.332, 8.769]], "C": [[7.886, 4.521, 5.127], [1.139, 0.672, 4.525], [4.859, 3.784, 6.717], [4.301, 4.837, 4.152], [7.29, 4.919, 7.661], [0.015, 2.757, 5.537], [1.365, 5.078, 8.192], [2.102, 1.889, 4.349], [7.317, 1.194, 5.99], [6.539, 1.846, 9.343], [2.874, 4.961, 8.329], [2.227, 4.395, 5.859], [1.484, 9.376, 1.999], [1.338, 8.082, 4.31], [5.818, 9.675, 7.833], [5.14, 9.657, 0.458]], "H": [[3.065, 8.4, 6.115], [3.13, 1.6, 4.569], [4.754, 0.394, 1.144], [0.854, 8.063, 5.288], [8.807, 1.318, 8.593], [9.022, 0.252, 6.691], [1.998, 9.773, 9.315], [3.531, 2.152, 9.512], [0.119, 0.034, 9.336], [1.011, 9.425, 7.582], [4.815, 2.707, 6.985], [6.168, 2.19, 8.361], [7.449, 1.936, 6.767], [8.544, 9.627, 5.318], [6.687, 7.875, 0.729], [2.213, 3.4, 1.699], [1.447, 0.232, 5.504], [2.423, 8.169, 4.505], [0.182, 5.731, 6.122], [1.308, 0.245, 1.405], [2.092, 2.217, 3.304]], "N": [[6.047, 8.459, 2.847], [7.693, 9.74, 1.444], [6.931, 0.695, 3.537], [8.424, 2.067, 1.934], [6.227, 9.031, 5.295], [8.69, 0.517, 5.752], [5.929, 6.42, 5.786], [7.954, 7.709, 6.433], [5.678, 2.657, 4.39]]}}, "structure_relaxed_by_dft": {"cubic_cell_side_angstrom": 10.027, "positions_angstrom": {"B": [[4.419, 4.652, 2.476], [7.014, 5.341, 6.049], [4.935, 6.89, 8.86], [8.696, 2.568, 0.66], [0.577, 7.818, 9.28], [2.194, 8.467, 9.652], [5.829, 4.355, 7.829], [7.589, 4.868, 1.768], [4.825, 3.075, 1.624], [8.217, 4.766, 3.5], [6.634, 7.753, 5.739], [9.177, 3.619, 9.435], [6.631, 7.235, 2.384], [4.978, 6.228, 4.43], [8.616, 8.769, 1.045], [2.592, 4.942, 4.427], [5.166, 6.063, 1.78], [5.805, 2.921, 0.244], [8.123, 2.174, 9.02], [9.877, 1.281, 5.205], [4.98, 5.815, 0.115], [9.694, 3.145, 6.947], [3.564, 7.878, 8.749], [4.053, 3.043, 0.025], [4.947, 6.882, 6.979], [9.617, 6.027, 3.165], [0.985, 5.119, 6.64], [2.444, 8.419, 1.487], [1.075, 6.883, 3.575], [2.112, 6.646, 1.902], [3.324, 4.331, 6.965], [8.628, 3.493, 2.335], [1.338, 5.34, 3.14], [5.896, 0.332, 9.299], [6.669, 1.659, 4.632], [3.654, 7.986, 7.025], [8.008, 6.313, 2.704], [1.167, 7.347, 0.733], [6.338, 10.024, 6.468], [7.72, 0.85, 2.326], [3.427, 5.601, 1.242], [1.454, 9.48, 3.741], [4.945, 3.763, 5.102], [5.241, 4.236, 9.415], [0.469, 6.217, 8.548], [0.331, 3.815, 8.241], [9.098, 7.09, 8.791], [3.574, 6.386, 7.876], [5.124, 8.345, 7.909], [4.972, 7.295, 3.083], [6.375, 9.43, 3.951], [8.45, 5.414, 8.482], [0.0, 4.584, 2.428], [3.97, 8.51, 0.35], [9.086, 5.961, 1.376], [8.751, 3.632, 5.516], [3.557, 4.697, 9.726], [1.503, 3.117, 5.288], [9.407, 7.442, 0.501], [5.17, 2.602, 3.071], [8.428, 7.633, 7.431], [6.313, 8.927, 1.449], [9.073, 4.328, 0.938], [3.719, 7.281, 1.897], [8.389, 3.745, 7.884], [6.016, 4.589, 1.136], [3.229, 3.867, 1.318], [0.901, 9.485, 8.862]], "C": [[7.767, 4.541, 5.005], [1.205, 0.661, 4.74], [4.803, 3.781, 6.676], [4.214, 4.83, 4.132], [7.267, 4.951, 7.593], [9.989, 2.774, 5.446], [1.323, 5.103, 8.196], [2.172, 1.87, 4.595], [7.281, 1.232, 5.995], [6.564, 1.806, 9.415], [2.84, 4.991, 8.303], [2.158, 4.443, 5.861], [1.914, 9.595, 2.293], [1.421, 8.063, 4.442], [5.847, 9.661, 7.884], [5.147, 9.598, 0.507]], "H": [[3.116, 8.741, 6.294], [3.179, 1.606, 4.936], [4.792, 0.331, 1.231], [0.849, 8.063, 5.38], [8.762, 1.296, 8.495], [8.981, 0.388, 6.815], [2.06, 9.789, 9.386], [3.558, 2.119, 9.474], [0.205, 0.146, 9.558], [1.011, 9.756, 7.696], [4.729, 2.712, 6.989], [6.176, 2.074, 8.405], [7.386, 1.988, 6.761], [8.539, 9.612, 5.491], [6.622, 7.666, 1.045], [2.23, 3.369, 1.708], [1.441, 0.196, 5.727], [2.484, 7.979, 4.728], [0.02, 5.614, 6.136], [1.892, 0.544, 1.794], [2.282, 2.128, 3.526]], "N": [[5.969, 8.519, 2.897], [7.724, 9.663, 1.474], [6.95, 0.705, 3.543], [8.445, 2.03, 1.94], [6.164, 9.085, 5.328], [8.671, 0.547, 5.838], [5.874, 6.439, 5.728], [7.951, 7.72, 6.247], [5.591, 2.608, 4.37]]}}, "run_times": ["melt and quenches on learned NEPs in LAMMPS, and an anneal on PET-MAD-S 1.6, 6 runs (111 to 116 atoms): 6,182 to 8,111 s each on 4 vCPUs (AMD EPYC).", "r²SCAN+rVV10 relaxation in VASP, 6 runs (111 to 116 atoms): 539 to 1,444 s each on 16 vCPUs (AMD EPYC, Intel Xeon).", "r²SCAN response to a field in VASP, 3 runs (112 to 116 atoms): 675 to 1,820 s each on 16 vCPUs (AMD EPYC, Intel Xeon).", "a step, with no result: 3,160 s on 16 vCPUs (Intel Xeon).", "r²SCAN+rVV10 elastic constants in VASP, with no result: 527 s on 16 vCPUs (AMD EPYC).", "HSE06 levels in VASP, 4 runs (112 to 116 atoms): 68 to 119 s each on 16 vCPUs (AMD EPYC).", "r²SCAN optical spectrum in VASP, 4 runs (112 to 116 atoms): 201 to 490 s each on 16 vCPUs (AMD EPYC, Intel Xeon).", "r²SCAN+rVV10 force constants in VASP, 2 runs (112 to 116 atoms): 443 to 798 s each on 16 vCPUs (AMD EPYC).", "r²SCAN+rVV10 elastic constants in VASP, 5 runs (111 to 116 atoms): 936 to 1,240 s each on 16 vCPUs (AMD EPYC, Intel Xeon).", "r²SCAN response to a field in VASP, with no result: 87 s on 16 vCPUs (AMD EPYC)."]}